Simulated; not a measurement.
{"formula": "MgAlBO4", "space_group": "Pnma", "property": "refractive index and optical absorption", "method": {"name": "r²SCAN by independent particles, moved to HSE06's gap, without excitons, local fields, phonons or spin–orbit coupling", "program": "dft", "known_error": "In our tests on 54 crystals with direct gaps over 1.2 eV, it missed the refractive index measured below the gap by 3% on average, while Abbe numbers were about a quarter too high, and absorption near the edge was often only half the measured."}, "notes": ["The onsets share the error of HSE06's gap. In our tests on 19 crystals other than halides to which it gave over 6 eV, HSE06 missed the measured gap, mostly an edge of absorption, by 0.65 eV on average, and was usually too narrow.", "The remaining notes are on the crystal's structure and ground state.", "The gap in r²SCAN is typically 20 to 30% too narrow, by our tests."], "structure": {"cell": {"a": 9.867, "b": 5.673, "c": 4.325}, "sites": [["Mg", "4c", 0.2243, 0.25, 0.4859], ["Al", "4a", 0, 0, 0], ["B", "4c", 0.4127, 0.25, 0.9086], ["O", "4c", 0.056, 0.25, 0.7561], ["O", "4c", 0.4193, 0.25, 0.2405], ["O", "8d", 0.1489, 0.5386, 0.2649]], "relaxed_in": "r²SCAN", "starting_structure": "a measured one from the Crystallography Open Database"}, "values": {"refractive_index_at_long_wavelengths": 1.65, "electronic_permittivity": 2.73, "refractive_index_at_589_nm": 1.66, "refractive_index_at_589_nm_by_polarisation": {"along a": 1.66, "along b": 1.67, "along c": 1.67}, "birefringence_at_long_wavelengths": 0.01, "birefringence_at_589_nm": 0.01, "abbe_number": 97, "onset_of_direct_absorption_at_1_per_μm_eV": 8.4, "onset_above_band_gap_eV": 0.15, "onset_of_direct_absorption_at_10_per_μm_eV": 8.9, "direct_absorption_at_589_nm_per_μm": 0, "efficiency_of_an_ideal_solar_cell_0.5_μm_thick_by_direct_absorption_percent": 0.0}, "measured": ["Measured: refractive index 1.685 (sinhalite, single crystal, at 589 nm, mean over directions).", "Measured: refractive index 1.686 (sinhalite, at 589 nm, mean of highest and lowest indices).", "Measured: refractive index 1.69 (sinhalite, single crystal, at 589 nm, mean of the principal indices).", "Measured: refractive index 1.68 (sinhalite, at 589 nm, mean index).", "Measured: size of the birefringence 0.038 (sinhalite, at 589 nm).", "Measured: size of the birefringence 0.038 (sinhalite, single crystal, at 589 nm, natural gem)."], "ground_state": {"method": "r²SCAN", "program": "dft", "energy_above_hull_meV_per_atom": 0, "magnetic_order": "none"}, "notes_on_the_results": {"notes": ["Every transition is moved up by 1.05 eV, which makes the least direct gap 8.38 eV, as in HSE06. The band gap in HSE06 is 8.26 eV, and without phonons nothing is absorbed between the two.", "The transition across r²SCAN's least direct gap, at Γ, is allowed: its Kane energy 2|p|²/m is 4.2 eV, as a mean over polarisations (13 along a, 0.00 along b and 0.00 along c). Another strong transition lies only 0.10 eV higher, and isn't counted.", "Some polarisation reaches 1 per μm at 8.38 eV, and at 8.57 eV all of them do, a spread of 0.19 eV. By axis, it is first reached at 8.38 eV along a, 8.47 eV along b and 8.57 eV along c.", "Up to 15 eV, the mean ε₂, smoothed, has a peak of 1.9 at 11.2 eV."]}, "run_times": {"this_property": ["HSE06 single point with band energies (28 atoms, 30 k-points, bands at 3 k-points): 62 s on 16 vCPUs (AMD EPYC).", "r²SCAN single point with independent-particle optics, 2 runs (28 atoms, 105 k-points): 11 s (1 k-point for the optics, 50 empty bands) and 3.4 min (70 empty bands) on 4 vCPUs (AMD EPYC).", "Together these used 31 vCPU-minutes."]}}